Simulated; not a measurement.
{"formula": "Rb2SnIBr5", "space_group": "I4mm", "property": "orbital make-up of the electronic states", "method": {"name": "r²SCAN+rVV10, with Löwdin's projections of the states", "program": "our DFT code", "known_error": "In our tests on 61 crystals, our DFT code and VASP agreed within 0.05 eV on a centre and 1 point on a share nine times in ten, but another choice of orbitals often changes a share by 10 to 60% of itself, and typically moves a centre by 0.1 eV, or by 0.3 for an early metal's d and 0.7 for a metal's p."}, "notes": ["Our DFT code projects the states on free atoms' orbitals, made orthogonal by Löwdin's method, and our own script averages over energy, so counts and shares are approximate.", "A shell's centre is the mean energy of the middle 80% of its filled states, over all its element's atoms, and its marks are the means around their 10% and 90% points. Its count includes its share of the bonds, so a formally empty shell has one too.", "Energies are from the valence-band top, and states are counted down to −17 eV. A shell may have gaps between its marks, so its centre is a mean and needn't be a level. Weight in a distant band can pull a mark far out, and the centre too.", "The shares of the highest filled and the lowest empty state are means over any states that are degenerate with them. Those within 0.3 eV can differ, since a flatter band nearby can outweigh that state.", "The rest of the states lies in shells that aren't named, such as most elements' outer s, or in no orbital, as between the atoms. Most metals' empty p shells aren't projected on, so their neighbours' counts and shares take in part of that weight.", "These states are calculated without spin–orbit coupling, which would split Br 4p, I 5p, Rb 4p and Sn 5p.", "The remaining notes are on the crystal's structure and ground state.", "The gap of a halide in r²SCAN+rVV10 is typically 25 to 35% too narrow, by our tests.", "With spin–orbit coupling a gap in r²SCAN+rVV10 is usually too narrow, so it needn't be nearer the real one than the gap without."], "values": {"filled_shells": {"Rb 4p": {"electrons_per_atom": 6.0, "centre_eV": -9.72, "lower_mark_eV": -9.8, "upper_mark_eV": -9.7}, "Sn 5s": {"electrons_per_atom": 1.2, "centre_eV": -7.6, "lower_mark_eV": -14.5, "upper_mark_eV": -6.6}, "Sn 5p": {"electrons_per_atom": 2.0, "centre_eV": null, "lower_mark_eV": null, "upper_mark_eV": -3.0}, "I 5p": {"electrons_per_atom": 5.3, "centre_eV": -1.11, "lower_mark_eV": -3.1, "upper_mark_eV": -0.2}, "Br 4p": {"electrons_per_atom": 5.4, "centre_eV": -1.67, "lower_mark_eV": -3.6, "upper_mark_eV": -0.7}}, "shares_within_0.3_eV_of_the_valence_band_top_percent": {"I 5p": 55, "Br 4p": 44, "the rest": 1}, "shares_within_0.3_eV_of_the_conduction_band_bottom_percent": {"Br 4p": 43, "Sn 5s": 38, "I 5p": 11, "Sn 5p": 1, "the rest": 7}, "shares_of_the_highest_filled_state_percent": {"I 5p": 56, "Br 4p": 43}, "shares_of_the_lowest_empty_state_percent": {"Br 4p": 42, "Sn 5s": 39, "I 5p": 10, "the rest": 8}}, "structure": {"cell": {"a": 7.591, "c": 10.867}, "sites": [["Rb", "4b", 0, 0.5, 0], ["Sn", "2a", 0, 0, 0.2489], ["I", "2a", 0, 0, 0.5088], ["Br", "2a", 0, 0, 0.0078], ["Br", "8c", 0.2442, 0.2442, 0.2501]], "relaxed_in": "r²SCAN+rVV10", "starting_structure": "a calculated one from the Alexandria database"}, "ground_state": {"method": "r²SCAN+rVV10", "program": "our DFT code", "energy_above_hull_meV_per_atom": 10, "magnetic_order": "none"}, "notes_on_the_results": {"notes": ["Part of Sn 5p lies far down, among the s bands, which pull its lower mark down to −14.1 eV, and can pull its centre too, which comes out at −5.91 eV, so neither is given as a value.", "The highest energy at which Rb 4p holds most of the states is −9.62 eV, and the next band begins 2.55 eV above that."]}, "run_times": {"this_property": ["Our DFT code, r²SCAN+rVV10 single point with density of states (9 atoms, 5×5×5 k-mesh, 10×10×10 k-mesh for the density of states): 32 s on 16 vCPUs (Intel Xeon)."]}}